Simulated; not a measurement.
{"formula": "CaCuAu4", "space_group": "C2/m", "property": "plasma frequency and Fermi velocity", "method": {"name": "r²SCAN", "program": "The DFT code and BoltzTraP2 26.3.1", "known_error": "In our tests on 28 metals, its plasma frequencies missed the measured ones by 13% in the median and were mostly too high, most of all in the magnets Fe and FeSn, at 1.7 and 2.6 times the measured."}, "notes": ["BoltzTraP2 interpolated the bands from 5888 irreducible k-points. The sums over the Fermi surface are at 300 K, without spin–orbit coupling. The plasma frequency is Drude's, unscreened. All electrons are taken to have one mean free path λ, which isn't calculated. Correlations that make electrons heavier are left out."], "values": {"plasma_frequency_eV": 4.39, "rms_fermi_velocity_1e5_m_per_s": 7.34, "resistivity_times_mean_free_path_1e-16_ohm_m2": 19.6, "lowest_plasma_frequency_eV": 3.84, "highest_plasma_frequency_eV": 4.86, "resistivity_times_mean_free_path_along_best_axis_1e-16_ohm_m2": 15.9, "resistivity_times_mean_free_path_along_worst_axis_1e-16_ohm_m2": 25.7}, "structure": {"cell": {"a": 13.237, "b": 6.781, "c": 5.39, "beta": 111.18}, "sites": [["Ca", "4i", 0.2123, 0, 0.1624], ["Cu", "4i", 0.4798, 0, 0.2644], ["Au", "4g", 0, 0.2013, 0], ["Au", "4i", 0.3185, 0, 0.7613], ["Au", "8j", 0.1153, 0.2045, 0.5796]], "relaxed_in": "r²SCAN", "starting_structure": "a calculated one from the Alexandria database"}, "ground_state": {"method": "r²SCAN", "program": "dft", "energy_above_hull_meV_per_atom": 58, "magnetic_order": "none"}, "notes_on_the_results": {"notes": ["The plasma frequency is 4.86 eV along b, 4.40 at 4° from the normal to the bc plane and 3.84 at 4° from c, with a root mean square of 4.39. On their own k-mesh, these sums have 0.26 states per eV and atom at the Fermi level.", "The resistivity times λ is 15.9 × 10⁻¹⁶ Ω m² along b, 19.6 at 3° from the normal to the bc plane and 25.7 at 3° from c, with a harmonic mean of 19.6."]}, "run_times": {"this_property": ["r²SCAN single point with band energies, 18 runs (12 atoms, 192 k-points): from 9 s (bands at 114 k-points) to 2.2 min (bands at 736 k-points) on 16 vCPUs, summing to 14 min.", "BoltzTraP2, band interpolation and Boltzmann transport, 4 runs (12 atoms, 6 bands): from 6 s (114 irreducible k-points) to 27 s (1,963 irreducible k-points) on 4 vCPUs (AMD EPYC), summing to 52 s.", "BoltzTraP2, band interpolation and Boltzmann transport (12 atoms, 6 bands, 5,888 irreducible k-points): 75 s on 32 vCPUs (AMD EPYC).", "Together these used 4.4 vCPU-hours."]}}